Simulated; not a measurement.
{"formula": "KNa4Br5", "space_group": "C2/m", "property": "band gap", "method": {"name": "HSE06, without phonons or spin–orbit coupling, but for the values that name the coupling", "program": "dft"}, "notes": ["The change that spin–orbit coupling makes to the gap is from HSE06 made self-consistent with it."], "values": {"band_gap_eV": 5.46, "gap_type": "direct", "valence_top_at": "Γ", "conduction_bottom_at": "Γ", "least_direct_gap_eV": 5.46, "band_gap_with_spin_orbit_eV": 5.28, "least_direct_gap_with_spin_orbit_eV": 5.28}, "structure": {"cell": {"a": 14.152, "b": 4.249, "c": 10.49, "beta": 119.52}, "sites": [["K", "2a", 0, 0, 0], ["Na", "4i", 0.2017, 0, 0.7928], ["Na", "4i", 0.4036, 0, 0.5995], ["Br", "2c", 0, 0, 0.5], ["Br", "4i", 0.2055, 0, 0.3139], ["Br", "4i", 0.3905, 0, 0.111]], "relaxed_in": "r²SCAN+rVV10", "starting_structure": "a calculated one from the Alexandria database"}, "ground_state": {"method": "r²SCAN+rVV10", "program": "dft", "energy_above_hull_meV_per_atom": 14, "band_gap_eV": 4.92, "magnetic_order": "none"}, "notes_on_the_results": {"on_the_method": {"known_error": "In our tests on ten ionic halides to which it gave 4 to 6 eV, HSE06 was 1.1 to 2.6 eV narrower than the measured band gap."}}, "run_times": {"this_property": ["HSE06 single point with band energies (10 atoms, 24 k-points, bands at 3 k-points): 13 s on 16 vCPUs (Intel Xeon).", "r²SCAN+SOC single point with band energies (10 atoms, 24 k-points, with a search for the band edges over many further k-points): 6 s on 16 vCPUs (Intel Xeon).", "HSE06+SOC single point (10 atoms, 24 k-points): 42 s on 16 vCPUs (Intel Xeon).", "r²SCAN single point, 2 runs (10 atoms): 8 s (36 k-points) and 11 s (144 k-points) on 4 vCPUs (Intel Xeon).", "r²SCAN single point with band energies (10 atoms, 36 k-points, bands at 86 k-points): 10 s on 16 vCPUs (Intel Xeon).", "r²SCAN single point with band energies (10 atoms, 36 k-points, bands at 5 k-points): 10 s on 4 vCPUs (Intel Xeon).", "Together these used 21 vCPU-minutes."]}}